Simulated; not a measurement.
{"material": "amorphous SiO₂/largely crystalline HfO₂ with an oxide layer of Sr, at 10.9×10¹⁴ cations/cm²", "family": "thinner and thicker dipole layers between amorphous silica and largely crystalline hafnia", "design": {"dopant": "Sr", "codopant": null, "share": 50, "cations": 12}, "added_cations_1e14_per_cm2": {"Sr": 10.88}, "method": "Learned potentials made this structure. NEP89 quenched the two films, and PET-MAD relaxed them, and then, with every mass set to 25 u, melted the middle of the stack at 5000 K, held it at 3200 K for 4.5 ps, cooled it to 1400 K in 9 ps and then to 100 K, and relaxed it. r²SCAN at 500 eV (PAW, Γ point, dipole correction) then relaxed it for up to 12 steps, towards 0.12 eV/Å. Atoms tagged 0 stayed where the potentials put them, and those tagged 2 moved as one body. The undoped stacks' and crystalline oxides' values were calculated beforehand in the DFT code, with the same PAW files. A threshold shift is the vacuum step of a blank, which is the same stack with a layer of HfO₂, less this stack's. The blank's layer has as many cations as this one. What HSE06 adds to the blank is taken from a blank with eight. No cell was tested for whether bonds still join the silica to the hafnia.", "check_against_measurements": "At this dose the method failed its check. With La, Al and Y, mean shifts from the blank were 0.37 V off, where predicting no shift gives 0.29, though the three came out in the measured order. From the stack with no layer, which wasn't the check's zero, they were 0.20 V off. The measured values were interpolated or scaled from other doses, and the other elements and quantities are unchecked at this one. Measured with Sr alone, in other stacks: the most negative of five caps of unknown dose (Kirsch et al., Applied Physics Letters, 2008), whose shifts were 0.25 to 0.6 V in size (Sivasubramani et al., VLSI Symposium 2007).", "limits": "There is no silicon channel, gate metal or fixed charge, and the layer was put at the interface by hand. The potentials have no explicit long-range electrostatics. PET-MAD's energies favour large dipoles more than r²SCAN's do, so it probably exaggerates differences between layers. The slab's free faces can set its gap. The melt's height is fixed by an assumed volume for each oxide, which the added thickness mostly repeats.", "note": "This is one small glass. Its step scatters from glass to glass by 0.6 to 1.2 V, depending on the layer, so only the mean of many is a prediction. A state's shares are as the DFT code divides it among the atoms, and another division would give other shares.", "zero_of_the_shifts": "The blank only adds HfO₂ to HfO₂, which should shift nothing, yet its vacuum step lies 0.41 ± 0.05 V from that of the stack with no layer, for an unknown cause. So the zero of these shifts is unsure by about that much, and those from the blank were mostly more negative than the measured ones.", "threshold_shift_of_all_cells_V": {"mean": -1.608, "standard_error": 0.092, "cells": 128, "mean_from_the_stack_with_no_layer": -1.198}, "r2SCAN": {"vacuum_step_hafnia_less_silica_eV": 0.106, "slab_gap_eV": 3.759, "highest_filled_state_shares": {"O": 0.94, "Si": 0.0, "Hf": 0.02, "Sr": 0.04}, "lowest_empty_state_shares": {"O": 0.69, "Si": 0.2, "Hf": 0.01, "Sr": 0.1}, "threshold_shift_V": -1.392, "largest_force_left_eV_per_angstrom": 0.066, "dopants": {"Sr": {"effective_coordination_number": 5.42, "oxygen_bond_angstrom": 2.543, "share_of_its_oxygens_on_Si": 0.51, "share_of_its_oxygens_on_Hf": 0.69}}, "Si_O_Si_bridges": 39, "oxygens_on_one_Si": 18, "O_O_bonds": 0}, "structure_from_the_learned_potentials": {"cell_angstrom": [10.5, 10.5, 31.0], "elements": "O O Si Si Si Si O Si O O O Si O O O O O O O O Si Si Si Si O O O O O O O Si O O O O O O Si O Si O O O Si Si Si Si O O Si Si Si O O O Si O O O O O O Si Si Si O O O O O O Hf O O O Hf O Hf O O Hf Hf O Hf O O O O Hf O Hf Hf O O O O O O O O O O O O O O O O Hf O O Hf Hf O Hf O O O O Hf Hf Hf O Hf Hf Hf Hf O O O O O O Hf O O O O Hf Hf O O Hf O Sr O Sr O O Sr O Sr O O Sr Sr O O Sr O O Sr O Sr Sr Sr Sr", "tags": "010000111110011101010010010000100010011011011011111011111011000100110000112111222221222122211122112221212111111212222112121212211211222112112121111111111111111111111111", "positions_angstrom": [[1.488, 1.186, 7.194], [3.737, 1.227, 10.452], [5.208, 3.607, 6.538], [2.001, 6.512, 8.759], [0.108, 1.765, 7.889], [2.524, 10.424, 6.968], [10.048, 6.109, 13.956], [10.142, 1.541, 11.058], [2.771, 4.952, 12.129], [2.727, 9.932, 18.161], [5.757, 8.812, 13.499], [10.142, 4.735, 8.189], [2.964, 9.984, 8.487], [1.536, 0.018, 15.697], [5.208, 9.434, 9.983], [3.293, 8.842, 14.119], [0.076, 7.246, 5.395], [2.249, 6.499, 18.628], [6.92, 10.474, 6.407], [4.675, 6.553, 14.597], [5.449, 0.636, 6.741], [6.545, 5.991, 6.68], [3.483, 6.08, 11.264], [3.738, 6.014, 6.403], [5.057, 3.62, 8.155], [6.78, 4.021, 10.289], [7.717, 6.801, 5.924], [5.443, 2.107, 6.061], [2.614, 6.814, 5.571], [1.752, 9.341, 6.036], [2.422, 6.866, 10.255], [5.653, 4.68, 9.218], [9.348, 0.839, 7.379], [1.266, 7.563, 7.763], [7.585, 8.709, 10.924], [9.539, 5.99, 7.368], [3.376, 6.123, 7.988], [2.014, 1.42, 19.898], [9.146, 6.516, 12.727], [9.103, 8.836, 6.51], [4.436, 7.807, 13.616], [0.231, 1.795, 9.506], [10.342, 3.314, 7.408], [0.877, 1.924, 11.978], [8.384, 4.098, 10.712], [9.23, 7.217, 6.324], [2.934, 0.952, 18.631], [7.275, 8.521, 13.897], [4.506, 5.195, 10.243], [9.149, 4.458, 9.379], [1.389, 1.578, 16.143], [4.172, 0.146, 9.366], [1.457, 6.533, 17.218], [8.69, 5.233, 11.807], [9.78, 7.815, 11.919], [8.388, 9.559, 13.255], [8.892, 9.192, 11.721], [7.96, 9.428, 8.604], [7.194, 2.883, 14.147], [7.148, 0.728, 10.419], [6.523, 4.466, 6.112], [3.907, 4.44, 5.975], [3.986, 0.092, 6.221], [6.863, 9.777, 9.883], [1.427, 7.761, 6.146], [8.323, 10.082, 7.177], [8.897, 2.65, 11.263], [4.209, 7.24, 12.094], [5.176, 6.732, 6.213], [1.083, 5.178, 8.799], [6.45, 5.825, 8.331], [5.37, 0.556, 8.36], [7.387, 0.139, 21.022], [2.204, 5.662, 21.753], [7.393, 4.19, 23.783], [10.411, 1.948, 16.731], [5.73, 2.083, 15.256], [8.642, 3.224, 18.594], [7.394, 7.97, 25.162], [0.398, 6.724, 23.581], [3.893, 4.195, 23.793], [5.644, 5.306, 24.066], [3.892, 7.973, 25.168], [8.953, 5.552, 21.91], [5.644, 0.062, 24.075], [0.393, 4.194, 23.792], [9.143, 1.424, 25.555], [4.382, 1.22, 19.326], [2.142, 1.429, 25.562], [3.893, 2.725, 25.186], [5.644, 1.426, 25.552], [0.325, 6.283, 21.316], [8.623, 3.772, 20.521], [2.202, 0.158, 21.968], [2.144, 9.122, 25.599], [2.143, 3.874, 25.605], [5.132, 8.815, 17.043], [2.061, 7.768, 16.338], [9.14, 3.87, 25.604], [0.396, 9.448, 23.782], [3.886, 1.476, 23.599], [7.584, 8.527, 15.456], [2.142, 6.679, 25.546], [7.478, 8.565, 21.055], [7.392, 1.472, 23.597], [9.76, 10.461, 11.213], [5.487, 0.202, 21.844], [4.992, 6.999, 20.622], [10.425, 3.065, 21.076], [3.791, 1.322, 21.384], [4.502, 2.442, 13.623], [3.881, 6.724, 23.582], [7.103, 9.337, 17.306], [0.395, 7.972, 25.167], [5.645, 9.118, 25.594], [2.143, 0.068, 24.08], [7.393, 9.444, 23.776], [9.199, 0.217, 21.962], [9.165, 9.862, 17.163], [3.892, 9.449, 23.782], [8.874, 1.261, 17.901], [0.393, 2.725, 25.187], [3.42, 9.427, 16.159], [9.144, 6.674, 25.534], [0.352, 1.178, 21.272], [9.143, 5.305, 24.066], [2.143, 5.312, 24.071], [6.974, 6.714, 21.307], [9.993, 0.697, 19.509], [5.646, 3.871, 25.605], [5.843, 5.073, 22.029], [7.375, 2.274, 20.764], [5.642, 6.677, 25.533], [0.395, 1.476, 23.6], [7.393, 2.723, 25.183], [3.451, 3.174, 21.404], [7.322, 0.046, 19.03], [9.142, 9.115, 25.592], [10.18, 5.398, 19.593], [8.723, 5.984, 18.133], [9.145, 0.062, 24.075], [7.672, 7.03, 13.306], [7.392, 6.718, 23.578], [4.102, 5.037, 21.112], [7.43, 5.416, 19.747], [3.192, 4.434, 14.618], [0.725, 8.067, 20.871], [3.14, 8.264, 21.586], [7.476, 7.551, 18.109], [7.07, 1.203, 16.743], [2.776, 0.823, 13.38], [1.647, 2.546, 14.896], [6.708, 5.204, 14.817], [4.27, 4.553, 19.255], [2.457, 1.944, 17.402], [0.448, 9.07, 18.735], [4.789, 6.667, 18.176], [4.32, 0.564, 15.58], [8.321, 5.085, 16.515], [10.27, 8.56, 15.318], [10.361, 7.048, 17.394], [5.225, 3.699, 16.21], [10.008, 3.955, 15.148], [1.453, 5.059, 16.535], [1.71, 3.947, 18.903], [6.223, 2.1, 11.963], [2.344, 3.172, 10.509], [5.989, 2.932, 18.539]]}, "structure_after_r2SCAN": {"cell_angstrom": [10.5, 10.5, 31.0], "elements": "O O Si Si Si Si O Si O O O Si O O O O O O O O Si Si Si Si O O O O O O O Si O O O O O O Si O Si O O O Si Si Si Si O O Si Si Si O O O Si O O O O O O Si Si Si O O O O O O Hf O O O Hf O Hf O O Hf Hf O Hf O O O O Hf O Hf Hf O O O O O O O O O O O O O O O O Hf O O Hf Hf O Hf O O O O Hf Hf Hf O Hf Hf Hf Hf O O O O O O Hf O O O O Hf Hf O O Hf O Sr O Sr O O Sr O Sr O O Sr Sr O O Sr O O Sr O Sr Sr Sr Sr", "tags": "010000111110011101010010010000100010011011011011111011111011000100110000112111222221222122211122112221212111111212222112121212211211222112112121111111111111111111111111", "positions_angstrom": [[1.488, 1.186, 7.194], [3.762, 1.244, 10.434], [5.208, 3.607, 6.538], [2.001, 6.512, 8.759], [0.108, 1.765, 7.889], [2.524, 10.424, 6.968], [9.818, 5.99, 14.038], [10.065, 1.442, 11.06], [2.716, 4.882, 12.093], [2.3, 9.703, 18.185], [5.541, 8.716, 13.553], [10.142, 4.735, 8.189], [2.964, 9.984, 8.487], [1.194, -0.152, 15.696], [5.179, 9.401, 9.942], [3.053, 8.665, 14.168], [0.076, 7.246, 5.395], [1.878, 6.352, 18.699], [6.92, 10.474, 6.407], [4.455, 6.389, 14.598], [5.449, 0.636, 6.741], [6.545, 5.991, 6.68], [3.436, 6.029, 11.26], [3.738, 6.014, 6.403], [5.057, 3.62, 8.155], [6.76, 3.963, 10.248], [7.717, 6.801, 5.924], [5.443, 2.107, 6.061], [2.614, 6.814, 5.571], [1.752, 9.341, 6.036], [2.399, 6.854, 10.257], [5.653, 4.68, 9.218], [9.348, 0.839, 7.379], [1.266, 7.563, 7.763], [7.523, 8.616, 10.886], [9.539, 5.99, 7.368], [3.376, 6.123, 7.988], [1.532, 1.151, 19.949], [8.974, 6.417, 12.778], [9.103, 8.836, 6.51], [4.238, 7.684, 13.669], [0.18, 1.712, 9.507], [10.342, 3.314, 7.408], [0.807, 1.815, 11.974], [8.352, 4.029, 10.692], [9.23, 7.217, 6.324], [2.488, 0.711, 18.704], [7.059, 8.383, 13.912], [4.508, 5.193, 10.247], [9.156, 4.444, 9.389], [1.04, 1.397, 16.188], [4.172, 0.146, 9.366], [1.12, 6.347, 17.272], [8.6, 5.144, 11.815], [9.642, 7.728, 12.017], [8.167, 9.444, 13.286], [8.764, 9.106, 11.779], [7.96, 9.428, 8.604], [6.911, 2.706, 14.156], [7.094, 0.662, 10.486], [6.523, 4.466, 6.112], [3.907, 4.44, 5.975], [3.986, 0.092, 6.221], [6.837, 9.732, 9.882], [1.427, 7.761, 6.146], [8.323, 10.082, 7.177], [8.856, 2.579, 11.226], [4.114, 7.189, 12.113], [5.176, 6.732, 6.213], [1.083, 5.178, 8.799], [6.45, 5.825, 8.331], [5.37, 0.556, 8.36], [6.838, -0.136, 21.056], [1.665, 5.357, 21.781], [6.82, 3.874, 23.834], [10.056, 1.762, 16.775], [5.44, 1.88, 15.252], [8.155, 2.95, 18.64], [6.821, 7.655, 25.213], [-0.174, 6.408, 23.632], [3.321, 3.88, 23.844], [5.071, 4.991, 24.118], [3.319, 7.658, 25.219], [8.394, 5.254, 21.954], [5.071, -0.253, 24.126], [-0.179, 3.879, 23.844], [8.57, 1.109, 25.606], [3.926, 0.948, 19.414], [1.57, 1.114, 25.614], [3.32, 2.41, 25.237], [5.071, 1.111, 25.604], [-0.207, 6.0, 21.415], [8.098, 3.501, 20.56], [1.636, -0.132, 22.015], [1.571, 8.806, 25.65], [1.571, 3.559, 25.657], [4.77, 8.589, 17.066], [1.725, 7.561, 16.353], [8.567, 3.554, 25.655], [-0.176, 9.133, 23.834], [3.313, 1.161, 23.651], [7.322, 8.329, 15.472], [1.569, 6.364, 25.597], [6.9, 8.286, 21.097], [6.819, 1.156, 23.648], [9.662, 10.371, 11.286], [4.933, -0.109, 21.892], [4.484, 6.716, 20.682], [9.882, 2.782, 21.14], [3.251, 1.036, 21.462], [4.234, 2.26, 13.604], [3.309, 6.409, 23.633], [6.743, 9.133, 17.32], [-0.177, 7.656, 25.218], [5.073, 8.802, 25.645], [1.571, -0.248, 24.131], [6.821, 9.129, 23.827], [8.642, -0.07, 21.99], [8.821, 9.638, 17.222], [3.319, 9.133, 23.834], [8.499, 1.031, 17.927], [-0.18, 2.409, 25.238], [3.08, 9.238, 16.213], [8.572, 6.359, 25.586], [-0.188, 0.897, 21.343], [8.571, 4.99, 24.118], [1.57, 4.996, 24.122], [6.47, 6.416, 21.379], [9.548, 0.443, 19.55], [5.074, 3.556, 25.656], [5.309, 4.776, 22.067], [6.84, 2.017, 20.811], [5.069, 6.362, 25.584], [-0.178, 1.161, 23.651], [6.821, 2.407, 25.234], [2.978, 2.897, 21.435], [6.892, -0.179, 19.049], [8.569, 8.8, 25.644], [9.72, 5.14, 19.654], [8.332, 5.773, 18.192], [8.572, -0.254, 24.127], [7.465, 6.908, 13.279], [6.819, 6.403, 23.63], [3.585, 4.766, 21.128], [6.953, 5.192, 19.752], [2.932, 4.278, 14.67], [0.212, 7.774, 20.965], [2.638, 7.968, 21.618], [7.118, 7.35, 18.114], [6.714, 0.915, 16.713], [2.505, 0.642, 13.484], [1.348, 2.384, 14.962], [6.456, 5.031, 14.846], [3.798, 4.281, 19.274], [2.08, 1.728, 17.47], [0.038, 8.816, 18.847], [4.434, 6.429, 18.255], [3.98, 0.396, 15.627], [8.026, 4.877, 16.552], [9.969, 8.394, 15.407], [10.012, 6.818, 17.442], [4.932, 3.496, 16.194], [9.75, 3.816, 15.226], [1.157, 4.866, 16.601], [1.24, 3.71, 18.963], [5.997, 2.056, 11.944], [2.279, 3.086, 10.587], [5.508, 2.622, 18.582]]}, "run_times": ["melt and quench of 2 cells with the learned potential PET-MAD, 64 runs (168 atoms): 3,206 to 5,577 s each on 4 vCPUs (AMD EPYC, Intel Xeon).", "r²SCAN relaxation, 128 runs (168 atoms): 98 to 1,326 s each on 16 vCPUs (AMD EPYC, Intel Xeon).", "HSE06 single point, 4 runs (168 atoms): 426 to 1,154 s each on 16 vCPUs (AMD EPYC, Intel Xeon)."]}